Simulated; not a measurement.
{"series": "SiCl*, on the clean faces of conductors", "what_changes": "the face", "about": "These values are gathered from the members' own records, and the series may have further members that aren't given here. A pair of members is compared in the methods that have both. The methods disagree on it if two put it in opposite orders, each by more than any stated margin, and it's otherwise too close to tell if one is within that margin. Signs are counted likewise. A percentage is null where the mean size is within the margin. Agreement between methods doesn't show that they're right.", "quantities": [{"quantity": "the energy of SiH4(g) + HCl(g) → SiCl* + 2.5 H2(g), in eV", "methods_and_checks": ["Plane-wave PAW DFT. rev-vdW-DF2 made the structures and vibrations, from starts that learned potentials proposed, and r²SCAN+rVV10, optB88-vdW and RPBE are single points on those structures. optB88-vdW is close kin to rev-vdW-DF2, so their agreement shows little, and RPBE has no dispersion, so it binds large fragments too weakly. A star marks what is adsorbed. Each fragment is alone in its cell on a clean face, where a film that grows is crowded and rough. Energies are electronic, with no zero-point energy unless they say so. Against 9 binding energies of H, O and small molecules on Ru, Rh and Ir, derived from measurements, the mean absolute error was 0.33 eV (29% of the mean size) in rev-vdW-DF2, 0.49 (43%) in r²SCAN+rVV10, 0.33 (29%) in optB88-vdW and 0.29 (25%) in RPBE. In rev-vdW-DF2, all of them were too strong. RPBE's error is mostly that of NH₃ and two alkanes, which it binds too weakly or not at all. In rev-vdW-DF2, 7 differences between them of over 0.2 eV (0.61 on average) were 25% off, and 100% had the right sign. So rev-vdW-DF2 missed our pass mark (0.2 eV and 25%, with differences under 50% off and 85% right in sign). Trends between faces are barely tested. No measured case had a halogen, a precursor or a large ligand, or was on Mo or a compound."], "members": [{"member": "C49-TiSi₂(021)", "rev-vdW-DF2": -1.55, "r²SCAN+rVV10": -1.58, "optB88-vdW": -1.42, "RPBE": -1.09}, {"member": "C54-TiSi₂(111)", "rev-vdW-DF2": -1.02, "r²SCAN+rVV10": -0.91, "optB88-vdW": -0.89, "RPBE": -0.46}, {"member": "C54-TiSi₂(131)", "note": "In DFT 1 of its 2 starts didn't stay whole, and the lowest of those became Cl* + Si*, so this minimum may be a high and short-lived one, whose energy is no guide to how strongly the face binds it.", "rev-vdW-DF2": -1.82, "r²SCAN+rVV10": -1.91, "optB88-vdW": -1.75, "RPBE": -1.36}, {"member": "Co(0001)", "note": "In DFT 1 of its 3 starts didn't stay whole, and the lowest of those became Cl* + Si*, so this minimum may be a high and short-lived one, whose energy is no guide to how strongly the face binds it.", "rev-vdW-DF2": -2.01, "r²SCAN+rVV10": -1.75, "optB88-vdW": -1.94, "RPBE": -1.4}, {"member": "CoSi(100)", "rev-vdW-DF2": -1.51, "r²SCAN+rVV10": -1.51, "optB88-vdW": -1.4, "RPBE": -0.83}, {"member": "CoSi₂(110)", "rev-vdW-DF2": -1.75, "r²SCAN+rVV10": -1.98, "optB88-vdW": -1.58, "RPBE": -1.37}, {"member": "CoSi₂(111)", "rev-vdW-DF2": -1.47, "r²SCAN+rVV10": -1.78, "optB88-vdW": -1.28, "RPBE": -1.19}, {"member": "CsCl-type RuSi(110)", "rev-vdW-DF2": -1.56, "r²SCAN+rVV10": -1.58, "optB88-vdW": -1.45, "RPBE": -1.06}, {"member": "Cu(111)", "rev-vdW-DF2": -1.03, "r²SCAN+rVV10": -1.17, "optB88-vdW": -0.98, "RPBE": -0.54}, {"member": "HfSi(210)", "note": "In DFT 1 of its 5 starts didn't stay whole, and the lowest of those became Cl* + Si*, so this minimum may be a high and short-lived one, whose energy is no guide to how strongly the face binds it.", "rev-vdW-DF2": -1.39, "r²SCAN+rVV10": -1.24, "optB88-vdW": -1.37, "RPBE": -0.73}, {"member": "Ir(111)", "rev-vdW-DF2": -3.06, "r²SCAN+rVV10": -3.35, "optB88-vdW": -2.97, "RPBE": -2.5}, {"member": "IrSi(011)", "rev-vdW-DF2": -1.89, "r²SCAN+rVV10": -1.96, "optB88-vdW": -1.8, "RPBE": -1.48}, {"member": "MnP-type RhSi(011)", "rev-vdW-DF2": -1.59, "r²SCAN+rVV10": -1.57, "optB88-vdW": -1.53, "RPBE": -1.18}, {"member": "Mo(110)", "note": "In DFT 2 of its 3 starts didn't stay whole, and the lowest of those became Cl* + Si*, so this minimum may be a high and short-lived one, whose energy is no guide to how strongly the face binds it.", "rev-vdW-DF2": -2.44, "r²SCAN+rVV10": -2.59, "optB88-vdW": -2.38, "RPBE": -2.03}, {"member": "Mo(111)", "rev-vdW-DF2": -2.71, "r²SCAN+rVV10": -2.91, "optB88-vdW": -2.59, "RPBE": -2.29}, {"member": "Mo(321)", "note": "In DFT 1 of its 2 starts didn't stay whole, and the lowest of those became Cl* + Si*, so this minimum may be a high and short-lived one, whose energy is no guide to how strongly the face binds it.", "rev-vdW-DF2": -2.83, "r²SCAN+rVV10": -2.99, "optB88-vdW": -2.71, "RPBE": -2.33}, {"member": "Mo₃Si(110)", "rev-vdW-DF2": -1.5, "r²SCAN+rVV10": -1.52, "optB88-vdW": -1.42, "RPBE": -1.09}, {"member": "Mo₅Si₃(110)", "rev-vdW-DF2": -1.48, "r²SCAN+rVV10": -1.48, "optB88-vdW": -1.44, "RPBE": -0.98}, {"member": "NbSi₂(10-12)", "rev-vdW-DF2": -1.68, "r²SCAN+rVV10": -1.68, "optB88-vdW": -1.56, "RPBE": -1.16}, {"member": "Ni(111)", "rev-vdW-DF2": -2.25, "r²SCAN+rVV10": -2.2, "optB88-vdW": -2.19, "RPBE": -1.66}, {"member": "NiSi(010)", "rev-vdW-DF2": -1.85, "r²SCAN+rVV10": -1.92, "optB88-vdW": -1.78, "RPBE": -1.42}, {"member": "NiSi(111)", "rev-vdW-DF2": -1.88, "r²SCAN+rVV10": -2.06, "optB88-vdW": -1.77, "RPBE": -1.41}, {"member": "NiSi₂(111)", "rev-vdW-DF2": -0.87, "r²SCAN+rVV10": -0.8, "optB88-vdW": -0.86, "RPBE": -0.44}, {"member": "PtSi(011)", "note": "In DFT 1 of its 5 starts didn't stay whole, and the lowest of those became Cl* + Si*, so this minimum may be a high and short-lived one, whose energy is no guide to how strongly the face binds it.", "rev-vdW-DF2": -1.25, "r²SCAN+rVV10": -1.21, "optB88-vdW": -1.2, "RPBE": -0.71}, {"member": "Rh(100)", "rev-vdW-DF2": -3.57, "r²SCAN+rVV10": -3.85, "optB88-vdW": -3.47, "RPBE": -2.99}, {"member": "Rh(111)", "rev-vdW-DF2": -2.87, "r²SCAN+rVV10": -3.07, "optB88-vdW": -2.8, "RPBE": -2.3}, {"member": "Rh(211)", "rev-vdW-DF2": -3.66, "r²SCAN+rVV10": -3.98, "optB88-vdW": -3.52, "RPBE": -2.98}, {"member": "Ru(0001)", "rev-vdW-DF2": -2.64, "r²SCAN+rVV10": -2.81, "optB88-vdW": -2.56, "RPBE": -2.1}, {"member": "ScSi(010)", "rev-vdW-DF2": -2.02, "r²SCAN+rVV10": -1.97, "optB88-vdW": -2.06, "RPBE": -1.46}, {"member": "TaSi₂(10-12)", "rev-vdW-DF2": -1.59, "r²SCAN+rVV10": -1.6, "optB88-vdW": -1.46, "RPBE": -1.06}, {"member": "TiSi(210)", "rev-vdW-DF2": -1.21, "r²SCAN+rVV10": -1.03, "optB88-vdW": -1.17, "RPBE": -0.53}, {"member": "Ti₅Si₃(0001)", "note": "It has no spin in r²SCAN+rVV10, which would make the slab a stronger magnet. Its energy includes rev-vdW-DF2's change with spin less the clean slab's, of -0.01 eV. It had the program's warning on its electronic state: unconfirmed state.", "rev-vdW-DF2": -1.83, "r²SCAN+rVV10": -1.74, "optB88-vdW": -1.76, "RPBE": -1.08}, {"member": "W(110)", "note": "In DFT 1 of its 2 starts didn't stay whole, and the lowest of those became Cl* + Si*, so this minimum may be a high and short-lived one, whose energy is no guide to how strongly the face binds it.", "rev-vdW-DF2": -2.58, "r²SCAN+rVV10": -2.82, "optB88-vdW": -2.49, "RPBE": -2.18}, {"member": "ZrSi₂(021)", "rev-vdW-DF2": -1.72, "r²SCAN+rVV10": -1.76, "optB88-vdW": -1.6, "RPBE": -1.31}, {"member": "hexagonal MoSi₂(10-11)", "rev-vdW-DF2": -1.74, "r²SCAN+rVV10": -1.77, "optB88-vdW": -1.61, "RPBE": -1.22}, {"member": "tetragonal MoSi₂(110)", "rev-vdW-DF2": -1.57, "r²SCAN+rVV10": -1.62, "optB88-vdW": -1.51, "RPBE": -1.12}, {"member": "tetragonal MoSi₂(112)", "note": "It moves distant atoms of the slab by up to 0.44 Å, so its energy may include a change of the face itself.", "rev-vdW-DF2": -1.1, "r²SCAN+rVV10": -1.13, "optB88-vdW": -0.98, "RPBE": -0.62}, {"member": "tetragonal WSi₂(112)", "rev-vdW-DF2": -1.12, "r²SCAN+rVV10": -1.16, "optB88-vdW": -1.08, "RPBE": -0.64}, {"member": "δ-Ni₂Si(100)", "rev-vdW-DF2": -1.74, "r²SCAN+rVV10": -1.72, "optB88-vdW": -1.66, "RPBE": -1.42}], "agreement": {"margin": 0.05, "all methods but RPBE": {"on_each_member's_sign": {"agree": 39, "disagree": 0}, "on_each_pair's_order": {"agree": 641, "disagree": 24, "too_close_to_tell": 76}}, "all methods": {"on_each_member's_sign": {"agree": 39, "disagree": 0}, "on_each_pair's_order": {"agree": 624, "disagree": 33, "too_close_to_tell": 84}}, "r²SCAN+rVV10 against rev-vdW-DF2": {"on_each_member's_sign": {"agree": 39, "disagree": 0}, "on_each_pair's_order": {"agree": 660, "disagree": 19, "too_close_to_tell": 62}, "mean_difference": -0.0597, "mean_absolute_difference_as_percent_of_the_mean_size": 6.0, "mean_absolute_difference_in_changes_between_members_as_percent_of_their_mean_size": 21.2}, "optB88-vdW against rev-vdW-DF2": {"on_each_member's_sign": {"agree": 39, "disagree": 0}, "on_each_pair's_order": {"agree": 682, "disagree": 1, "too_close_to_tell": 58}, "mean_difference": 0.0862, "mean_absolute_difference_as_percent_of_the_mean_size": 4.7, "mean_absolute_difference_in_changes_between_members_as_percent_of_their_mean_size": 6.7}, "RPBE against rev-vdW-DF2": {"on_each_member's_sign": {"agree": 39, "disagree": 0}, "on_each_pair's_order": {"agree": 651, "disagree": 16, "too_close_to_tell": 74}, "mean_difference": 0.503, "mean_absolute_difference_as_percent_of_the_mean_size": 26.8, "mean_absolute_difference_in_changes_between_members_as_percent_of_their_mean_size": 15.7}}}]}